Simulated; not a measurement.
{"formula": "Co2Pt3Cu", "space_group": "P4/mmm", "property": "relaxed structure and formation energy", "method": {"name": "r²SCAN", "program": "our DFT code", "known_error": "On magnetic metals in our tests, it missed measured formation enthalpies by 0.08 eV per atom and volumes by 2% on average. Its competing phases and elements may have used any of our builds. Put on one zero, their energies agreed within 0.13 meV per atom in nine of ten, but about one magnetic run in fifty ended in another state."}, "notes": ["A learned potential took the relaxation's first steps, and DFT finished it. No distortion of lower symmetry was looked for, except any that an order of spins or orbitals brings, so the crystal may be unstable against one.", "The values with spin–orbit coupling rest on a further run, with no atom moved and the spins started along c. All the others leave it out. In our tests on six compounds, our DFT code and VASP differed by 0.01 eV per atom on average in the coupling's effect on the formation energy.", "The hull is built from a list of measured and predicted phases of these elements, in the same method. Most of those were relaxed by a learned potential and then loosely by DFT, which in a few left the potential's cell as it was.", "In our tests the cohesive energies of 22 transition metals missed by 0.4 eV per atom on average, and a compound carries its elements' errors in proportion.", "The states at the Fermi level are averaged over about 0.1 eV.", "A label such as Pt1 counts that element's sites, in the structure's order.", "The formation energy is relative to ferromagnetic fcc Co (lower in r²SCAN than its usual form), fcc Pt and fcc Cu.", "Our list of phases has no other structure of this formula, so none was compared.", "r²SCAN puts the magnetic metals Cr, Fe and Co too low in energy beside many of their compounds, so one that has been made can seem unstable, most of all where that element is among its competing phases. In our tests, the formation energies of CoSb, Co₂P, Zr₂Co, HfCo₂, FeGe, FeSi and Cr₃Si lay about 0.1 to 0.2 eV per atom above measured ones, but those of Pt's alloys with Cr or Fe (CrPt₃, FePt, FePt₃ and Fe₃Pt) lay about as far below.", "r²SCAN can give a metal moments that are too large, or that the real one lacks, and can choose the wrong order."], "structure": {"cell": {"a": 2.704, "c": 10.981}, "sites": [["Co", "2g", 0, 0, 0.1688], ["Pt", "1c", 0.5, 0.5, 0], ["Pt", "2h", 0.5, 0.5, 0.3316], ["Cu", "1b", 0, 0, 0.5]], "relaxed_in": "r²SCAN", "before_relaxation": {"source": "a calculated one from the Alexandria database", "space_group": "P4/mmm", "cell": {"a": 2.72, "c": 11.114}, "sites": [["Co", "2g", 0, 0, 0.168], ["Pt", "1c", 0.5, 0.5, 0], ["Pt", "2h", 0.5, 0.5, 0.3295], ["Cu", "1b", 0, 0, 0.5]]}}, "values": {"formation_energy_eV_per_atom": -0.159, "energy_above_hull_meV_per_atom": 1, "cohesive_energy_eV_per_atom": 5.22, "band_gap_eV": 0.0, "states_at_fermi_level_per_eV_per_atom": 0.66, "unenhanced_sommerfeld_coefficient_mJ_per_K2_per_mol_of_atoms": 1.57, "density_g_per_cm3": 15.86, "volume_Å3_per_atom": 13.38, "magnetic_order": "ferromagnetic", "kind_of_order_is_decided_in_this_method": true, "net_moment_μB_per_formula_unit": 5.15, "formation_energy_with_spin_orbit_eV_per_atom": -0.145, "band_gap_with_spin_orbit_eV": 0.0, "states_at_fermi_level_with_spin_orbit_per_eV_per_atom": 0.68, "dimensions_of_bonding": 3, "is_polar": false, "nearest_neighbours_Å": {"Co–Pt": 2.62, "Pt–Cu": 2.66}, "neighbours": {"Co": "8 Pt (4 at 2.62 and 4 at 2.66 Å) and 4 Co at 2.70 Å [cuboctahedron]", "Pt1": "8 Co at 2.66 Å and 4 Pt at 2.70 Å [cuboctahedron]", "Pt2": "4 Co at 2.62 Å, 4 Cu at 2.66 Å and 4 Pt at 2.70 Å [cuboctahedron]", "Cu": "8 Pt at 2.66 Å and 4 Cu at 2.70 Å [cuboctahedron]"}, "shortest_distances_of_other_pairs_Å": {"Co–Cu": 3.64}, "lowest_mixture_of_other_formulas": [{"formula": "CoPt2Cu", "space_group": "P4/mmm", "share_of_atoms": 0.667, "formation_energy_eV_per_atom": -0.17, "structure_is_from": "Alexandria"}, {"formula": "CoPt2", "space_group": "I4/mmm", "share_of_atoms": 0.2, "formation_energy_eV_per_atom": -0.152, "structure_is_from": "Alexandria"}, {"formula": "Co3Pt", "space_group": "P6_3/mmc", "share_of_atoms": 0.133, "formation_energy_eV_per_atom": -0.117, "structure_is_from": "the Materials Project"}], "energy_above_that_mixture_meV_per_atom": 1}, "run_times": {"relaxation_and_ground_state": ["The learned potential PET-OMat, first guess at the structure, which DFT may not use (6 atoms): 8 s on 4 vCPUs (Intel Xeon).", "Our DFT code, r²SCAN single point, 15 runs: from 9 s (6 atoms, 600 k-points, light settings) to 29 s (12 atoms, 300 k-points, spin-polarised, light settings) on 4 vCPUs (AMD EPYC), summing to 5.3 min.", "Our DFT code, r²SCAN single point, 7 runs (spin-polarised): from 11 s (12 atoms, 300 k-points, light settings) to 58 s (24 atoms, 256 k-points, light settings) on 16 vCPUs (AMD EPYC), summing to 2.9 min.", "Our DFT code, r²SCAN relaxation, 5 runs (spin-polarised): from 11 s (6 atoms, 484 k-points, 5 steps) to 23 s (12 atoms, 256 k-points, 6 steps) on 16 vCPUs (AMD EPYC), summing to 82 s.", "Our DFT code, r²SCAN single point with band energies (6 atoms, 1,296 k-points, bands at 255 k-points, spin-polarised): 16 s on 16 vCPUs (AMD EPYC).", "Our DFT code, r²SCAN single point with density of states (6 atoms, 363 k-points, 2,904-point k-mesh for the density of states, spin-polarised): 14 s on 16 vCPUs (AMD EPYC).", "Our DFT code, r²SCAN+SOC single point with density of states (6 atoms, 363 k-points, 2,904-point k-mesh for the density of states): 31 s on 16 vCPUs (AMD EPYC).", "Together these used 1.8 vCPU-hours."]}}